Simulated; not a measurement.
{"formula": "CoNiAs", "space_group": "P4/nmm", "property": "plasma frequency and Fermi velocity", "method": {"name": "r²SCAN", "program": "The DFT code and BoltzTraP2 26.3.1", "known_error": "In our tests on 28 metals, its plasma frequencies missed the measured ones by 13% in the median and were mostly too high, most of all in the magnets Fe and FeSn, at 1.7 and 2.6 times the measured."}, "notes": ["BoltzTraP2 interpolated the bands from 588 irreducible k-points. The sums over the Fermi surface are at 300 K, without spin–orbit coupling, averaged over magnetic domains. The plasma frequency is Drude's, unscreened. All electrons are taken to have one mean free path λ, which isn't calculated. Correlations that make electrons heavier are left out.", "These are the figures of the magnetic order that is given, and can change much with that order.", "The remaining notes are on the crystal's structure and ground state.", "r²SCAN puts the magnetic metals Cr, Fe and Co too low in energy beside many of their compounds, so one that has been made can seem unstable, most of all where that element is among its competing phases.", "r²SCAN can give a metal moments that are too large, or that the real one lacks, and can choose the wrong order."], "caution": "The crystal's structure or ground state is in some doubt; see the notes after the results.", "structure": {"origin_choice": 2, "cell": {"a": 3.526, "c": 5.923}, "sites": [["Co", "2c", 0.25, 0.25, 0.3544], ["Ni", "2a", 0.75, 0.25, 0], ["As", "2c", 0.25, 0.25, 0.7356]], "relaxed_in": "r²SCAN", "starting_structure": "a calculated one from the Alexandria database"}, "values": {"plasma_frequency_eV": 2.43, "rms_fermi_velocity_1e5_m_per_s": 3.27, "resistivity_times_mean_free_path_1e-16_ohm_m2": 28.1, "lowest_plasma_frequency_eV": 2.35, "highest_plasma_frequency_eV": 2.47, "resistivity_times_mean_free_path_along_best_axis_1e-16_ohm_m2": 27.5, "resistivity_times_mean_free_path_along_worst_axis_1e-16_ohm_m2": 29.4}, "ground_state": {"method": "r²SCAN", "program": "dft", "energy_above_hull_meV_per_atom": 102, "magnetic_order": "antiferromagnetic"}, "notes_on_the_results": {"notes": ["The plasma frequency is 2.47 eV in the ab plane and 2.35 along c, with a root mean square of 2.43. On their own k-mesh, these sums have 0.26 states per eV and atom at the Fermi level.", "The resistivity times λ is 27.5 × 10⁻¹⁶ Ω m² in the ab plane and 29.4 along c, with a harmonic mean of 28.1.", "The remaining notes are on the crystal's structure and ground state.", "Another structure of this formula, one from OQMD in space group P4/nmm too but with its atoms arranged differently, lies 30 meV per atom below the crystal.", "In its magnetic order, a distortion strains the crystal by up to 0.3%, which is averaged out in the structure that is given."]}, "run_times": {"this_property": ["r²SCAN single point with band energies, 6 runs (12 atoms, 588 k-points, spin-polarised): from 50 s (bands at 96 k-points) to 67 s (bands at 244 k-points) on 16 vCPUs (Intel Xeon), summing to 5.9 min.", "BoltzTraP2, band interpolation and Boltzmann transport, 3 runs (12 atoms, 14 bands): from 7 s (96 irreducible k-points) to 9 s (588 irreducible k-points) on 4 vCPUs (AMD EPYC), summing to 23 s.", "Together these used 95 vCPU-minutes."]}}